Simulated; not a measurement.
{"material": "amorphous SiO₂/largely crystalline HfO₂ with an oxide layer of 75% Ta and 25% Dy", "family": "dipole layers between amorphous silica and largely crystalline hafnia", "design": {"dopant": "Dy", "codopant": "Ta", "share": 75}, "added_cations_1e14_per_cm2": {"Dy": 1.81, "Ta": 5.44}, "method": "Learned potentials made this structure. NEP89 quenched the two films, and PET-MAD relaxed them, and then, with every mass set to 25 u, melted the middle of the stack at 5000 K, held it at 3200 K for 4.5 ps, cooled it to 1400 K in 9 ps and then to 100 K, and relaxed it. r²SCAN in our DFT code at 500 eV (PAW, Γ point, dipole correction) then relaxed it for up to 12 steps, towards 0.12 eV/Å. Atoms tagged 0 stayed where the potentials put them, and those tagged 2 moved as one body. The undoped stacks' and crystalline oxides' values were calculated beforehand in our DFT code, with the same PAW files. A threshold shift is the vacuum step of a blank, which is the same stack with a layer of HfO₂, less this stack's. The learned potential is poor for open 4f shells, so it melted Y in place of Dy, and only the DFT relaxation tells the two apart. There Dy is trivalent, with its 4f electrons held in the core, so their levels are left out of the gap.", "check_against_measurements": "This method missed its check: for six elements, differences between mean shifts were 0.32 V off, where 0.25 was allowed and predicting no change gives 0.44. That supports a large change's direction, and not its size. The other quantities are unchecked. Measured with Dy alone, in other stacks: about −0.25 V from a 1 nm cap, of which an unknown share reached the interface (Van Elshocht et al., Journal of Vacuum Science and Technology B 27, 209, 2009).", "limits": "There is no silicon channel, gate metal or fixed charge, and the layer was put at the interface by hand. The potentials have no explicit long-range electrostatics. PET-MAD's energies favour large dipoles more than r²SCAN's do, so it probably exaggerates differences between layers. The slab's free faces can set its gap. The melt's height is fixed by an assumed volume for each oxide, which the added thickness mostly repeats.", "note": "This is one small glass. Its step scatters from glass to glass by 0.6 to 1.2 V, depending on the layer, so only the mean of many is a prediction. A state's shares are as our DFT code divides it among the atoms, and another division would give other shares.", "caution": "Some of these results are doubtful; see the notes after them.", "zero_of_the_shifts": "The blank only adds HfO₂ to HfO₂, which should shift nothing, yet its vacuum step lies 0.26 ± 0.05 V from that of the stack with no layer, for an unknown cause. So the zero of these shifts is unsure by about that much, and those from the blank were mostly more negative than the measured ones. This layer's mean shift is negative from the blank and positive from the stack with no layer, so the calculation doesn't show which way it moves a threshold.", "threshold_shift_of_all_cells_V": {"mean": -0.129, "standard_error": 0.079, "cells": 127, "mean_from_the_stack_with_no_layer": 0.136}, "r2SCAN": {"vacuum_step_hafnia_less_silica_eV": -2.074, "slab_gap_eV": 3.273, "highest_filled_state_shares": {"Si": 0.04, "O": 0.96, "Hf": 0.0, "Ta": 0.0, "Dy": 0.0}, "lowest_empty_state_shares": {"Si": 0.0, "O": 0.33, "Hf": 0.03, "Ta": 0.63, "Dy": 0.01}, "threshold_shift_V": 0.807, "largest_force_left_eV_per_angstrom": 0.117, "dopants": {"Dy": {"effective_coordination_number": 5.71, "oxygen_bond_angstrom": 2.289, "share_of_its_oxygens_on_Si": 0.23, "share_of_its_oxygens_on_Hf": 0.62}, "Ta": {"effective_coordination_number": 5.12, "oxygen_bond_angstrom": 1.956, "share_of_its_oxygens_on_Si": 0.19, "share_of_its_oxygens_on_Hf": 0.54}}, "Si_O_Si_bridges": 43, "oxygens_on_one_Si": 10, "O_O_bonds": 0}, "structure_from_the_learned_potentials": {"cell_angstrom": [10.5, 10.5, 30.0], "elements": "Si O Si O O O O O O Si O O Si O O O Si O O O Si O O O Si O O O O O Si O Si Si Si Si Si Si O O O O O Si Si O O O Si O O Si O Si Si O O Si O Si O O O O Si O O O O O Si O O O O Hf O O O O Hf O O Hf O Hf Hf O O O O O Hf O Hf O Hf O Hf Hf Hf O Hf O Hf O Hf O Hf O O Hf O O Hf O Hf O O O O O O Hf Hf Hf Hf O O O O Hf O O O O O O O O O Hf O O O O Ta Dy O O O O O O O Ta O O Ta Dy O Ta O Ta O Ta O O O O", "tags": "11010110011110111000000011111010111100011100100100101001100110111001000112222112122212121111211211121212221122211211221112111221122222221111221211111111111111111111111111", "positions_angstrom": [[3.924, 7.778, 15.55], [5.096, 6.791, 15.038], [9.562, 9.841, 6.669], [9.628, 7.488, 10.091], [8.583, 8.67, 6.06], [5.297, 0.065, 15.044], [1.062, 1.295, 11.951], [3.155, 3.699, 8.224], [9.185, 4.072, 5.964], [2.458, 4.913, 13.306], [3.52, 2.052, 11.031], [3.488, 10.117, 10.283], [8.034, 7.941, 9.797], [2.905, 9.26, 7.956], [2.535, 7.751, 10.215], [6.369, 2.868, 10.679], [2.392, 9.211, 9.552], [1.441, 1.63, 7.659], [7.373, 2.01, 6.143], [2.531, 6.176, 7.674], [7.741, 3.559, 6.595], [5.068, 5.57, 7.953], [2.299, 7.861, 5.733], [6.284, 1.317, 8.415], [4.179, 0.606, 11.334], [1.307, 2.962, 9.951], [8.425, 9.472, 10.255], [3.914, 4.644, 14.006], [3.546, 8.683, 14.286], [8.574, 0.166, 7.685], [3.821, 10.275, 14.342], [7.752, 3.458, 8.25], [3.393, 6.745, 11.119], [7.142, 2.419, 9.297], [5.332, 5.367, 14.287], [7.066, 1.469, 11.375], [7.122, 0.737, 7.158], [2.515, 6.272, 6.056], [0.587, 4.054, 7.679], [4.75, 7.419, 11.69], [9.718, 7.638, 16.074], [3.621, 5.489, 10.105], [2.121, 0.061, 5.755], [1.067, 1.28, 6.09], [6.287, 7.105, 12.162], [4.037, 5.784, 5.579], [10.129, 0.573, 5.756], [0.825, 9.592, 9.911], [3.575, 5.255, 8.508], [0.416, 9.106, 7.18], [6.185, 5.634, 12.946], [7.108, 8.424, 6.759], [2.594, 6.944, 16.022], [5.492, 5.781, 6.393], [1.964, 9.177, 6.63], [7.007, 8.116, 13.173], [7.892, 1.228, 12.71], [1.657, 3.068, 8.396], [7.347, 8.009, 8.319], [1.975, 2.465, 11.343], [7.093, 7.036, 10.745], [6.373, 9.893, 6.6], [2.533, 6.252, 12.406], [2.039, 3.693, 12.38], [9.985, 9.022, 10.677], [0.985, 2.749, 5.381], [1.237, 5.369, 5.508], [8.218, 1.533, 10.168], [6.233, 7.219, 6.127], [6.572, 4.59, 6.067], [0.334, 4.105, 6.078], [5.79, 0.466, 11.277], [9.018, 1.416, 18.69], [2.298, 8.164, 22.798], [0.535, 3.23, 24.613], [4.046, 7.05, 23.085], [5.792, 5.644, 22.599], [0.404, 5.11, 17.044], [7.022, 1.531, 17.148], [7.551, 0.424, 24.55], [7.459, 2.692, 19.021], [4.043, 3.234, 24.612], [0.541, 0.422, 24.556], [4.04, 1.799, 23.087], [9.554, 0.188, 14.761], [0.546, 7.047, 23.092], [9.273, 5.364, 20.552], [7.538, 3.233, 24.609], [6.057, 4.545, 15.514], [7.681, 6.842, 20.954], [0.514, 1.413, 20.986], [3.822, 4.154, 20.424], [9.289, 4.383, 24.186], [7.712, 1.601, 20.92], [5.625, 5.296, 20.506], [2.285, 0.387, 22.602], [9.36, 0.318, 20.457], [7.528, 9.49, 20.726], [9.864, 0.913, 12.918], [2.288, 4.382, 24.187], [2.219, 0.119, 20.485], [5.79, 2.915, 22.792], [0.472, 8.118, 19.342], [4.039, 5.674, 24.553], [0.536, 1.797, 23.084], [4.053, 8.482, 24.613], [7.606, 8.082, 19.291], [2.058, 6.327, 18.758], [5.792, 4.384, 24.181], [7.546, 8.483, 24.611], [5.797, 8.167, 22.79], [5.775, 0.043, 20.574], [0.447, 4.3, 20.346], [9.29, 5.643, 22.606], [2.133, 5.292, 20.583], [4.505, 8.696, 16.771], [9.3, 9.635, 24.182], [9.3, 8.165, 22.798], [3.926, 1.506, 20.968], [9.3, 9.195, 18.913], [1.32, 2.769, 15.768], [0.551, 8.48, 24.619], [4.292, 5.803, 17.423], [4.01, 2.531, 19.128], [2.091, 1.356, 16.843], [7.542, 1.799, 23.08], [5.799, 9.632, 24.182], [4.021, 6.648, 20.881], [4.084, 9.497, 20.509], [5.794, 0.39, 22.599], [7.538, 5.676, 24.558], [7.546, 7.05, 23.086], [4.043, 0.424, 24.555], [2.288, 2.911, 22.801], [9.295, 0.39, 22.595], [2.283, 5.639, 22.603], [2.12, 9.089, 18.873], [5.658, 3.974, 18.695], [0.567, 6.803, 20.938], [9.032, 5.136, 15.174], [0.54, 5.672, 24.564], [2.298, 9.633, 24.187], [7.581, 4.256, 20.446], [9.289, 2.917, 22.793], [0.485, 9.447, 20.798], [6.022, 6.617, 19.053], [5.793, 0.056, 16.875], [4.049, 7.972, 18.878], [5.799, 1.589, 19.337], [10.013, 2.908, 13.452], [9.993, 9.409, 12.278], [3.778, 0.291, 12.852], [9.342, 6.617, 18.868], [4.284, 1.148, 17.345], [7.911, 4.463, 17.746], [2.319, 5.357, 17.086], [1.373, 5.027, 14.512], [2.671, 0.414, 15.244], [9.165, 6.063, 16.798], [8.499, 8.737, 14.538], [9.222, 2.541, 16.051], [6.156, 5.315, 17.256], [7.683, 9.819, 16.324], [10.401, 3.745, 14.994], [6.059, 9.429, 18.629], [9.04, 0.818, 16.671], [2.873, 3.64, 17.675], [7.323, 6.839, 16.932], [2.314, 1.406, 18.944], [0.332, 0.428, 17.096]]}, "structure_after_r2SCAN": {"cell_angstrom": [10.5, 10.5, 30.0], "elements": "Si O Si O O O O O O Si O O Si O O O Si O O O Si O O O Si O O O O O Si O Si Si Si Si Si Si O O O O O Si Si O O O Si O O Si O Si Si O O Si O Si O O O O Si O O O O O Si O O O O Hf O O O O Hf O O Hf O Hf Hf O O O O O Hf O Hf O Hf O Hf Hf Hf O Hf O Hf O Hf O Hf O O Hf O O Hf O Hf O O O O O O Hf Hf Hf Hf O O O O Hf O O O O O O O O O Hf O O O O Ta Dy O O O O O O O Ta O O Ta Dy O Ta O Ta O Ta O O O O", "tags": "11010110011110111000000011111010111100011100100100101001100110111001000112222112122212121111211211121212221122211211221112111221122222221111221211111111111111111111111111", "positions_angstrom": [[3.895, 7.819, 15.463], [5.06, 6.825, 14.95], [9.562, 9.841, 6.669], [9.66, 7.51, 10.071], [8.583, 8.67, 6.06], [5.245, 0.117, 14.954], [1.084, 1.338, 11.94], [3.155, 3.699, 8.224], [9.185, 4.072, 5.964], [2.467, 4.952, 13.274], [3.526, 2.116, 10.981], [3.485, 10.178, 10.242], [8.058, 7.932, 9.779], [2.905, 9.26, 7.956], [2.552, 7.802, 10.236], [6.378, 2.897, 10.667], [2.394, 9.243, 9.542], [1.441, 1.63, 7.659], [7.373, 2.01, 6.143], [2.531, 6.176, 7.674], [7.741, 3.559, 6.595], [5.068, 5.57, 7.953], [2.299, 7.861, 5.733], [6.284, 1.317, 8.415], [4.166, 0.666, 11.292], [1.28, 2.988, 9.943], [8.419, 9.468, 10.252], [3.895, 4.644, 14.017], [3.511, 8.73, 14.205], [8.574, 0.166, 7.685], [3.767, 10.324, 14.272], [7.752, 3.458, 8.25], [3.432, 6.785, 11.1], [7.143, 2.42, 9.293], [5.317, 5.382, 14.246], [7.046, 1.51, 11.384], [7.122, 0.737, 7.158], [2.515, 6.272, 6.056], [0.587, 4.054, 7.679], [4.804, 7.458, 11.632], [9.712, 7.701, 16.003], [3.625, 5.516, 10.101], [2.121, 0.061, 5.755], [1.067, 1.28, 6.09], [6.325, 7.097, 12.125], [4.037, 5.784, 5.579], [10.129, 0.573, 5.756], [0.826, 9.627, 9.911], [3.575, 5.255, 8.508], [0.416, 9.106, 7.18], [6.164, 5.632, 12.902], [7.108, 8.424, 6.759], [2.575, 6.992, 15.965], [5.492, 5.781, 6.393], [1.964, 9.177, 6.63], [7.058, 8.103, 13.13], [7.869, 1.301, 12.723], [1.657, 3.068, 8.396], [7.347, 8.009, 8.319], [1.983, 2.512, 11.316], [7.155, 6.99, 10.728], [6.373, 9.893, 6.6], [2.602, 6.306, 12.411], [2.052, 3.747, 12.335], [9.985, 9.043, 10.662], [0.985, 2.749, 5.381], [1.237, 5.369, 5.508], [8.208, 1.529, 10.182], [6.233, 7.219, 6.127], [6.572, 4.59, 6.067], [0.334, 4.105, 6.078], [5.775, 0.507, 11.29], [8.99, 1.438, 18.617], [2.275, 8.138, 22.712], [0.512, 3.205, 24.527], [4.024, 7.024, 22.998], [5.77, 5.618, 22.513], [0.382, 5.173, 16.965], [7.005, 1.548, 17.078], [7.528, 0.398, 24.464], [7.44, 2.714, 18.941], [4.02, 3.209, 24.525], [0.519, 0.396, 24.47], [4.018, 1.774, 23.0], [9.592, 0.281, 14.683], [0.524, 7.022, 23.005], [9.25, 5.375, 20.462], [7.516, 3.208, 24.523], [6.058, 4.587, 15.474], [7.674, 6.848, 20.868], [0.49, 1.407, 20.896], [3.8, 4.156, 20.356], [9.267, 4.357, 24.1], [7.688, 1.592, 20.844], [5.592, 5.298, 20.426], [2.263, 0.361, 22.515], [9.336, 0.322, 20.367], [7.499, 9.487, 20.654], [9.856, 0.996, 12.849], [2.266, 4.356, 24.1], [2.205, 0.113, 20.394], [5.768, 2.889, 22.705], [0.453, 8.133, 19.262], [4.017, 5.648, 24.466], [0.514, 1.771, 22.998], [4.03, 8.457, 24.527], [7.586, 8.097, 19.207], [2.04, 6.36, 18.685], [5.769, 4.358, 24.094], [7.524, 8.457, 24.525], [5.775, 8.141, 22.703], [5.761, 0.053, 20.476], [0.423, 4.314, 20.252], [9.267, 5.617, 22.519], [2.108, 5.292, 20.492], [4.493, 8.733, 16.68], [9.277, 9.61, 24.096], [9.278, 8.139, 22.712], [3.905, 1.497, 20.884], [9.277, 9.219, 18.834], [1.304, 2.831, 15.712], [0.529, 8.454, 24.532], [4.266, 5.826, 17.362], [3.995, 2.541, 19.048], [2.057, 1.401, 16.776], [7.52, 1.773, 22.994], [5.777, 9.606, 24.095], [3.998, 6.65, 20.795], [4.075, 9.496, 20.414], [5.772, 0.365, 22.513], [7.515, 5.65, 24.472], [7.524, 7.024, 22.999], [4.021, 0.398, 24.468], [2.265, 2.885, 22.715], [9.273, 0.364, 22.508], [2.26, 5.613, 22.517], [2.097, 9.106, 18.793], [5.636, 4.002, 18.62], [0.547, 6.805, 20.862], [9.002, 5.195, 15.106], [0.518, 5.646, 24.477], [2.276, 9.607, 24.1], [7.562, 4.265, 20.376], [9.266, 2.892, 22.707], [0.465, 9.443, 20.718], [5.997, 6.636, 18.99], [5.781, 0.068, 16.763], [4.025, 7.984, 18.786], [5.786, 1.622, 19.274], [10.001, 2.98, 13.388], [9.969, 9.452, 12.266], [3.712, 0.374, 12.8], [9.338, 6.644, 18.79], [4.282, 1.168, 17.272], [7.898, 4.512, 17.697], [2.309, 5.389, 17.016], [1.346, 5.085, 14.441], [2.619, 0.44, 15.192], [9.15, 6.127, 16.722], [8.61, 8.795, 14.386], [9.2, 2.607, 15.998], [6.154, 5.361, 17.209], [7.672, 9.877, 16.161], [10.381, 3.811, 14.933], [6.05, 9.448, 18.54], [9.016, 0.874, 16.579], [2.845, 3.671, 17.632], [7.316, 6.897, 16.908], [2.306, 1.412, 18.866], [0.304, 0.483, 17.032]]}, "notes_on_the_results": {"known_limit": "Where our DFT code holds a lanthanide's 4f shell in the core, it uses pslibrary's PAW files with an added f projector. That projector was set by agreement with VASP, so a repeat in VASP isn't wholly independent. "}, "run_times": ["melt and quench of 2 cells with the learned potential PET-MAD, 64 runs (170 atoms): 2,599 to 6,915 s each on 4 vCPUs (AMD EPYC, Intel Xeon).", "r²SCAN relaxation in our DFT code, 128 runs (170 atoms): 125 to 1,267 s each on 16 vCPUs (AMD EPYC, Intel Xeon).", "HSE06 single point in our DFT code, 4 runs (170 atoms): 543 to 1,200 s each on 16 vCPUs (AMD EPYC, Intel Xeon)."]}